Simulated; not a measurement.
{"formula": "MgAg2Ga8", "space_group": "C2/m", "property": "band gap", "method": {"name": "HSE06, without phonons or spin–orbit coupling", "program": "dft", "known_error": "In our tests HSE06 closed several narrow gaps, of up to 0.3 eV, and an optical one of 0.75 eV. A zero can also be false where the real crystal has a lower symmetry."}, "values": {"band_gap_eV": 0.0}, "structure": {"cell": {"a": 11.251, "b": 8.346, "c": 4.66, "beta": 100.79}, "sites": [["Mg", "2a", 0, 0, 0], ["Ag", "4i", 0.1327, 0, 0.5711], ["Ga", "4i", 0.2536, 0, 0.1288], ["Ga", "4i", 0.3748, 0, 0.6832], ["Ga", "8j", 0.065, 0.2952, 0.7771]], "relaxed_in": "r²SCAN", "starting_structure": "a calculated one from the Alexandria database"}, "ground_state": {"method": "r²SCAN", "program": "dft", "energy_above_hull_meV_per_atom": 122, "band_gap_eV": 0.0, "magnetic_order": "none"}, "run_times": {"this_property": ["HSE06 single point with band energies (11 atoms, 75 k-points, bands at 13 k-points): 40 s on 16 vCPUs (Intel Xeon)."]}}